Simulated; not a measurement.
{"material": "amorphous SiO₂/largely crystalline HfO₂ with an oxide layer of 50% Pr and 50% Zr", "family": "dipole layers between amorphous silica and largely crystalline hafnia", "design": {"dopant": "Zr", "codopant": "Pr", "share": 50}, "added_cations_1e14_per_cm2": {"Pr": 3.63, "Zr": 3.63}, "method": "Learned potentials made this structure. NEP89 quenched the two films, and PET-MAD relaxed them, and then, with every mass set to 25 u, melted the middle of the stack at 5000 K, held it at 3200 K for 4.5 ps, cooled it to 1400 K in 9 ps and then to 100 K, and relaxed it. r²SCAN in our DFT code at 500 eV (PAW, Γ point, dipole correction) then relaxed it for up to 12 steps, towards 0.12 eV/Å. Atoms tagged 0 stayed where the potentials put them, and those tagged 2 moved as one body. The undoped stacks' and crystalline oxides' values were calculated beforehand in our DFT code, with the same PAW files. A threshold shift is the vacuum step of a blank, which is the same stack with a layer of HfO₂, less this stack's. The learned potential is poor for open 4f shells, so it melted La in place of Pr, and only the DFT relaxation tells the two apart. There Pr is trivalent, with its 4f electrons held in the core, so their levels are left out of the gap.", "check_against_measurements": "This method missed its check: for six elements, differences between mean shifts were 0.32 V off, where 0.25 was allowed and predicting no change gives 0.44. That supports a large change's direction, and not its size. The other quantities are unchecked. No measured shift was compared for Pr. No measured shift was compared for Zr.", "limits": "There is no silicon channel, gate metal or fixed charge, and the layer was put at the interface by hand. The potentials have no explicit long-range electrostatics. PET-MAD's energies favour large dipoles more than r²SCAN's do, so it probably exaggerates differences between layers. The slab's free faces can set its gap. The melt's height is fixed by an assumed volume for each oxide, which the added thickness mostly repeats.", "note": "This is one small glass. Its step scatters from glass to glass by 0.6 to 1.2 V, depending on the layer, so only the mean of many is a prediction. A state's shares are as our DFT code divides it among the atoms, and another division would give other shares.", "caution": "Some of these results are doubtful; see the notes after them.", "zero_of_the_shifts": "The blank only adds HfO₂ to HfO₂, which should shift nothing, yet its vacuum step lies 0.26 ± 0.05 V from that of the stack with no layer, for an unknown cause. So the zero of these shifts is unsure by about that much, and those from the blank were mostly more negative than the measured ones.", "threshold_shift_of_all_cells_V": {"mean": -0.477, "standard_error": 0.066, "cells": 127, "mean_from_the_stack_with_no_layer": -0.214}, "r2SCAN": {"vacuum_step_hafnia_less_silica_eV": -0.446, "slab_gap_eV": 3.988, "highest_filled_state_shares": {"O": 0.94, "Si": 0.0, "Hf": 0.06, "Zr": 0.0, "Pr": 0.0}, "lowest_empty_state_shares": {"O": 0.43, "Si": 0.01, "Hf": 0.44, "Zr": 0.08, "Pr": 0.04}, "threshold_shift_V": -1.162, "largest_force_left_eV_per_angstrom": 0.063, "dopants": {"Pr": {"effective_coordination_number": 5.31, "oxygen_bond_angstrom": 2.426, "share_of_its_oxygens_on_Si": 0.5, "share_of_its_oxygens_on_Hf": 0.44}, "Zr": {"effective_coordination_number": 5.76, "oxygen_bond_angstrom": 2.121, "share_of_its_oxygens_on_Si": 0.16, "share_of_its_oxygens_on_Hf": 0.84}}, "Si_O_Si_bridges": 42, "oxygens_on_one_Si": 12, "O_O_bonds": 0}, "structure_from_the_learned_potentials": {"cell_angstrom": [10.5, 10.5, 29.0], "elements": "O O O Si O Si O Si O O O Si Si O Si O Si O O Si O O O Si Si O O O Si Si O Si O Si O Si O Si O Si O O Si O Si O O O O Si O O O O O O O O O O Si O Si O Si O O O O O Si O Hf Hf O Hf O O O O O O Hf O Hf Hf O Hf O Hf O O O O O Hf Hf Hf O O Hf O Hf O O O O Hf Hf O O O Hf O O O Hf O O Hf O O O Hf O O O O O O Hf O Hf O O O Hf O O Hf O O Hf O Zr Zr O Zr O Pr O O O Pr Pr O O O O Zr O O O O Pr O", "tags": "1110100110100011111010010000001110010101011001001011010100111100100011102221121221221211112211121112121211212121221211222122212121112122121212211111111111111111111111", "positions_angstrom": [[2.776, 5.59, 9.94], [4.481, 1.278, 12.332], [4.515, 0.806, 9.854], [3.048, 6.274, 8.463], [5.798, 5.734, 9.834], [3.704, 4.766, 5.997], [3.866, 1.414, 7.508], [4.587, 10.17, 12.91], [8.875, 9.156, 14.251], [5.513, 8.206, 5.383], [6.825, 4.809, 12.209], [8.765, 9.824, 6.316], [5.03, 0.634, 8.325], [2.208, 0.648, 5.559], [0.569, 8.818, 11.106], [5.294, 9.369, 11.695], [5.693, 7.174, 9.043], [7.921, 9.974, 11.814], [8.839, 1.794, 9.706], [8.962, 6.721, 6.507], [4.301, 5.157, 12.136], [8.94, 5.704, 7.786], [10.147, 10.12, 5.471], [2.992, 4.673, 11.278], [7.987, 1.631, 8.302], [7.657, 6.452, 5.536], [0.04, 3.918, 8.944], [5.44, 9.821, 7.433], [5.764, 9.775, 5.826], [8.961, 4.293, 8.583], [0.072, 9.905, 12.268], [6.782, 8.8, 11.435], [0.824, 1.259, 9.265], [3.611, 1.467, 5.908], [2.461, 5.691, 5.394], [5.508, 4.878, 13.232], [8.666, 0.412, 7.505], [10.045, 1.79, 14.936], [1.766, 6.825, 7.641], [0.846, 10.139, 9.124], [6.324, 6.992, 7.58], [8.087, 4.469, 9.959], [4.613, 2.072, 10.892], [6.371, 1.542, 8.375], [6.106, 6.777, 5.975], [9.398, 1.128, 13.55], [8.414, 3.063, 7.653], [5.112, 5.533, 5.572], [1.862, 9.624, 10.362], [1.471, 6.856, 6.032], [6.575, 8.269, 9.88], [10.146, 9.173, 9.76], [4.819, 0.511, 5.231], [1.782, 4.735, 12.298], [8.879, 8.308, 6.912], [5.828, 3.092, 10.563], [3.632, 4.993, 7.618], [3.628, 3.132, 5.585], [0.728, 7.432, 11.841], [0.198, 2.679, 11.406], [9.08, 10.15, 12.966], [7.226, 7.613, 12.4], [1.202, 9.896, 5.978], [1.726, 8.403, 5.498], [6.594, 4.551, 10.622], [1.096, 9.805, 7.582], [4.09, 7.516, 8.661], [7.354, 10.024, 5.499], [9.647, 3.331, 14.784], [3.26, 3.023, 10.923], [10.368, 2.447, 9.861], [10.402, 6.494, 5.765], [4.074, 9.544, 23.335], [9.33, 9.539, 23.347], [5.22, 0.791, 23.769], [4.881, 9.597, 19.829], [6.093, 4.593, 16.363], [0.294, 2.539, 21.951], [6.209, 7.828, 20.183], [5.546, 6.043, 21.95], [5.216, 4.294, 23.764], [3.174, 6.105, 16.938], [4.07, 6.04, 23.334], [8.076, 2.539, 21.764], [5.373, 2.788, 16.011], [1.411, 0.791, 22.233], [8.651, 5.806, 18.472], [2.232, 4.523, 17.871], [4.003, 0.782, 20.105], [10.227, 6.179, 19.697], [0.297, 9.541, 21.952], [8.072, 6.043, 21.763], [8.58, 9.745, 18.222], [0.65, 4.305, 20.012], [5.817, 4.324, 20.237], [1.406, 7.79, 22.228], [0.189, 2.489, 19.237], [7.24, 0.98, 18.287], [8.938, 7.813, 19.844], [2.78, 0.796, 23.708], [4.976, 9.93, 16.165], [10.473, 7.785, 23.762], [4.905, 6.087, 19.874], [5.216, 7.791, 23.766], [9.67, 0.807, 16.153], [8.84, 2.129, 18.719], [8.034, 0.791, 23.726], [9.86, 9.303, 16.403], [4.071, 2.54, 23.337], [3.494, 4.673, 19.388], [2.819, 6.037, 21.746], [0.606, 0.733, 20.096], [1.408, 4.289, 22.23], [2.825, 9.552, 21.747], [3.375, 3.422, 16.494], [5.551, 9.544, 21.955], [4.377, 2.701, 19.795], [5.839, 9.684, 18.045], [2.777, 4.292, 23.703], [9.328, 2.537, 23.347], [0.291, 6.038, 21.947], [0.927, 7.827, 20.165], [8.031, 7.792, 23.72], [6.662, 4.292, 22.246], [10.473, 4.288, 23.765], [5.491, 2.348, 18.191], [2.824, 2.539, 21.746], [1.226, 1.616, 14.877], [2.777, 7.793, 23.698], [6.59, 0.552, 20.12], [10.162, 9.427, 19.779], [0.624, 9.258, 18.027], [9.326, 6.037, 23.346], [1.055, 8.501, 15.69], [8.03, 4.29, 23.72], [8.08, 9.549, 21.764], [2.426, 1.615, 16.69], [10.478, 0.788, 23.767], [6.543, 1.076, 16.299], [6.666, 0.792, 22.25], [3.693, 7.981, 19.127], [5.55, 2.541, 21.956], [6.661, 7.792, 22.247], [5.886, 6.429, 18.178], [7.463, 7.534, 14.409], [7.585, 7.642, 18.322], [0.651, 5.832, 14.6], [5.098, 6.319, 16.292], [5.545, 6.223, 14.185], [2.091, 7.383, 13.979], [3.78, 8.22, 15.88], [8.437, 5.906, 14.375], [6.337, 7.984, 16.091], [10.056, 4.894, 12.833], [1.819, 1.316, 12.555], [0.639, 3.238, 17.323], [4.02, 1.197, 15.535], [2.467, 2.416, 18.678], [5.321, 3.519, 14.053], [2.411, 8.191, 17.485], [3.089, 10.22, 17.322], [3.018, 9.81, 13.114], [0.866, 6.139, 18.009], [8.782, 7.623, 16.532], [9.574, 5.197, 16.329], [5.526, 9.87, 14.179]]}, "structure_after_r2SCAN": {"cell_angstrom": [10.5, 10.5, 29.0], "elements": "O O O Si O Si O Si O O O Si Si O Si O Si O O Si O O O Si Si O O O Si Si O Si O Si O Si O Si O Si O O Si O Si O O O O Si O O O O O O O O O O Si O Si O Si O O O O O Si O Hf Hf O Hf O O O O O O Hf O Hf Hf O Hf O Hf O O O O O Hf Hf Hf O O Hf O Hf O O O O Hf Hf O O O Hf O O O Hf O O Hf O O O Hf O O O O O O Hf O Hf O O O Hf O O Hf O O Hf O Zr Zr O Zr O Pr O O O Pr Pr O O O O Zr O O O O Pr O", "tags": "1110100110100011111010010000001110010101011001001011010100111100100011102221121221221211112211121112121211212121221211222122212121112122121212211111111111111111111111", "positions_angstrom": [[2.617, 5.622, 9.881], [4.348, 1.323, 12.259], [4.459, 0.893, 9.821], [3.048, 6.274, 8.463], [5.791, 5.767, 9.768], [3.704, 4.766, 5.997], [3.866, 1.414, 7.508], [4.397, 10.187, 12.718], [8.562, 9.421, 14.032], [5.513, 8.206, 5.383], [6.711, 4.942, 12.144], [8.765, 9.824, 6.316], [5.03, 0.634, 8.325], [2.208, 0.648, 5.559], [0.398, 8.981, 11.102], [5.093, 9.398, 11.498], [5.674, 7.204, 9.012], [7.699, 10.159, 11.564], [8.834, 1.808, 9.707], [8.962, 6.721, 6.507], [4.18, 5.392, 11.935], [8.94, 5.704, 7.786], [10.147, 10.12, 5.471], [2.84, 4.782, 11.254], [7.987, 1.631, 8.302], [7.657, 6.452, 5.536], [0.04, 3.918, 8.944], [5.44, 9.821, 7.433], [5.764, 9.775, 5.826], [8.961, 4.293, 8.583], [-0.139, 10.143, 12.175], [6.627, 8.927, 11.273], [0.807, 1.312, 9.192], [3.611, 1.467, 5.908], [2.461, 5.691, 5.394], [5.33, 5.11, 13.062], [8.666, 0.412, 7.505], [9.577, 2.05, 14.646], [1.766, 6.825, 7.641], [0.792, 10.192, 9.1], [6.324, 6.992, 7.58], [8.066, 4.475, 9.958], [4.509, 2.163, 10.852], [6.371, 1.542, 8.375], [6.106, 6.777, 5.975], [8.937, 1.397, 13.274], [8.414, 3.063, 7.653], [5.112, 5.533, 5.572], [1.749, 9.69, 10.375], [1.471, 6.856, 6.032], [6.522, 8.374, 9.739], [10.037, 9.287, 9.707], [4.819, 0.511, 5.231], [1.654, 4.915, 12.294], [8.879, 8.308, 6.912], [5.747, 3.157, 10.529], [3.632, 4.993, 7.618], [3.628, 3.132, 5.585], [0.475, 7.602, 11.868], [0.189, 2.729, 11.39], [8.813, 10.389, 12.739], [7.076, 7.774, 12.253], [1.202, 9.896, 5.978], [1.726, 8.403, 5.498], [6.549, 4.589, 10.573], [1.096, 9.805, 7.582], [4.09, 7.516, 8.661], [7.354, 10.024, 5.499], [9.16, 3.582, 14.523], [3.158, 3.126, 10.943], [10.364, 2.466, 9.855], [10.402, 6.494, 5.765], [3.514, 9.921, 22.996], [8.771, 9.916, 23.008], [4.661, 1.168, 23.43], [4.344, 9.968, 19.507], [5.629, 4.846, 16.134], [-0.265, 2.916, 21.611], [5.676, 8.202, 19.853], [4.987, 6.42, 21.611], [4.657, 4.671, 23.425], [2.643, 6.4, 16.412], [3.51, 6.418, 22.995], [7.517, 2.917, 21.425], [4.894, 3.06, 15.742], [0.852, 1.168, 21.893], [8.125, 6.148, 18.207], [1.721, 4.864, 17.435], [3.481, 1.153, 19.804], [9.719, 6.554, 19.382], [-0.262, 9.918, 21.613], [7.512, 6.42, 21.424], [8.094, 10.083, 17.894], [0.095, 4.674, 19.715], [5.22, 4.676, 19.918], [0.847, 8.167, 21.889], [-0.342, 2.865, 18.935], [6.75, 1.298, 17.983], [8.435, 8.184, 19.536], [2.221, 1.173, 23.368], [4.548, 10.214, 15.884], [9.914, 8.163, 23.423], [4.307, 6.456, 19.586], [4.657, 8.169, 23.426], [9.211, 1.096, 15.884], [8.319, 2.483, 18.399], [7.475, 1.169, 23.386], [9.437, 9.586, 16.102], [3.512, 2.918, 22.998], [2.946, 5.054, 18.966], [2.26, 6.415, 21.406], [0.083, 1.102, 19.762], [0.848, 4.666, 21.89], [2.266, 9.929, 21.408], [2.881, 3.68, 16.122], [4.992, 9.921, 21.616], [3.835, 3.069, 19.472], [5.361, 10.005, 17.75], [2.218, 4.67, 23.364], [8.769, 2.914, 23.008], [-0.268, 6.415, 21.608], [0.418, 8.2, 19.832], [7.472, 8.169, 23.381], [6.102, 4.669, 21.907], [9.914, 4.665, 23.425], [4.95, 2.638, 17.882], [2.265, 2.916, 21.407], [0.761, 1.889, 14.643], [2.218, 8.17, 23.358], [6.058, 0.903, 19.795], [9.65, 9.793, 19.442], [0.178, 9.619, 17.721], [8.766, 6.414, 23.007], [0.66, 8.785, 15.409], [7.471, 4.668, 23.381], [7.521, 9.926, 21.425], [1.969, 1.878, 16.421], [9.918, 1.166, 23.428], [6.073, 1.382, 15.999], [6.107, 1.17, 21.91], [3.18, 8.274, 18.825], [4.991, 2.919, 21.617], [6.102, 8.169, 21.908], [5.361, 6.707, 17.934], [7.164, 7.795, 14.277], [7.048, 7.964, 18.033], [0.311, 5.917, 14.562], [4.674, 6.587, 16.049], [5.287, 6.468, 13.989], [1.82, 7.446, 13.917], [3.402, 8.52, 15.633], [8.125, 6.162, 14.154], [5.96, 8.2, 15.953], [9.823, 5.052, 12.741], [1.798, 1.463, 12.599], [0.092, 3.614, 17.026], [3.529, 1.435, 15.168], [1.942, 2.766, 18.332], [5.013, 3.733, 13.805], [1.92, 8.511, 17.181], [2.661, 10.525, 17.064], [2.838, 9.849, 12.965], [0.381, 6.49, 17.689], [8.383, 7.909, 16.252], [9.078, 5.426, 16.125], [5.336, 9.931, 13.996]]}, "notes_on_the_results": {"known_limit": "Where our DFT code holds a lanthanide's 4f shell in the core, it uses pslibrary's PAW files with an added f projector. That projector was set by agreement with VASP, so a repeat in VASP isn't wholly independent. "}, "run_times": ["melt and quench of 2 cells with the learned potential PET-MAD, 64 runs (166 atoms): 2,256 to 5,454 s each on 4 vCPUs (AMD EPYC, Intel Xeon).", "r²SCAN relaxation in our DFT code, 128 runs (166 atoms): 138 to 1,035 s each on 16 vCPUs (AMD EPYC, Intel Xeon).", "HSE06 single point in our DFT code, 4 runs (166 atoms): 427 to 1,024 s each on 16 vCPUs (AMD EPYC, Intel Xeon)."]}